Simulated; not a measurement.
{"formula": "Fe2CoAl", "space_group": "Immm", "property": "magnetocrystalline anisotropy and orbital moments", "method": {"name": "r²SCAN with spin–orbit coupling, in the projected form, by second variation, summed by tetrahedra", "program": "dft", "known_error": "On 20 ferromagnetic metals in our tests, given their measured structures and orders, it had the measured easy direction for 16 and the anisotropy constant within a factor of two for 10, but another order can reverse its sign. r²SCAN has no unique form for spins that can tilt. On 60 random magnets with small cells, in the DFT code but with smearing, older PAW data and coarser k-meshes, the spin–orbit part in its multicollinear form, which we trust less, differed from the projected form's by a median of 21%, and had the other sign for 6. In the projected form, second variation came within 10% of self-consistent runs for 56 of the 58 of those that had both."}, "notes": ["The anisotropy field is 2K/M, the magnetic hardness is √(K/μ₀M²), and the bound on the energy product is for a coercivity as large as that field.", "The anisotropy is for 0 K, and includes the dipolar energy. We haven't tested the orbital moments against measurements.", "The remaining notes are on the crystal's structure and ground state.", "r²SCAN puts the magnetic metals Cr, Fe and Co too low in energy beside many of their compounds, so one that has been made can seem unstable, most of all where that element is among its competing phases.", "r²SCAN can give a metal moments that are too large, or that the real one lacks, and can choose the wrong order."], "structure": {"cell": {"a": 2.912, "b": 3.996, "c": 8.152}, "sites": [["Fe", "4i", 0, 0, 0.2376], ["Co", "2b", 0, 0.5, 0.5], ["Al", "2d", 0.5, 0, 0.5]], "relaxed_in": "r²SCAN", "starting_structure": "a calculated one from the Alexandria database"}, "values": {"anisotropy_constant_MJ_per_m3": 0.92, "anisotropy_energy_meV_per_magnetic_atom": 0.091, "easy_axis": "b", "hard_axis": "a", "direction_is_clear_of_the_k_point_error": true, "anisotropy_field_T": 1.5, "magnetic_hardness_parameter": 0.68, "bound_on_the_energy_product_kJ_per_m3": 504, "spin_magnetisation_T": 1.59, "orbital_moments_μB": {"spins along b": {"Fe": 0.059, "Co": 0.069}, "spins along c": {"Fe": 0.053, "Co": 0.049}}}, "ground_state": {"method": "r²SCAN", "program": "dft", "energy_above_hull_meV_per_atom": 51, "magnetic_order": "ferromagnetic"}, "notes_on_the_results": {"notes": ["Spin–orbit coupling is added to the collinear state by second variation. In r²SCAN the spin moments within atomic spheres are Fe 2.71, Co 1.57, Al −0.11 μB. The magnetic atoms are taken to be those of Fe and Co.", "The easiest direction is b. Spins along c cost 0.091 meV per magnetic atom more, and along a, the hardest, 0.110. The barrier between the first two is K = 0.92 MJ/m³, to within about 0.02 from the k-points and how they are summed.", "In meV per magnetic atom, the energy along c less that along b is made of +0.069 from spin–orbit coupling in second variation with smearing, +0.000 from removing the smearing and +0.021 from the dipolar fields between the atoms (without a sample's shape). Half the change in each element's spin–orbit energy is Fe +0.001, Co +0.068, Al +0.000. That splits what two elements cause together equally between them, and would add up to the first part if second order were exact.", "Orbital moments are means over a site's atoms, projected on orthogonalised (Löwdin) atomic orbitals, in second variation, and positive where parallel to the atom's spin.", "The dipolar part is summed over the spin density of the run without spin–orbit coupling. It leaves out each atom's field on itself, taking an atom to be all the points that lie nearest to it.", "In its projected form, r²SCAN sees the spin density only along the direction that is being tested, so a tilt of the spins away from that direction has no exchange field.", "The finest k-mesh has 8,192 points. The directions' energies are summed on it by tetrahedra, which have no smearing but converge more slowly with the k-mesh. The density, the spin and orbital moments and the elements' shares have a Gaussian smearing of 0.1 eV. The PAW data and the cutoff, of 561 eV, are the defaults of the DFT code."]}, "run_times": {"this_property": ["r²SCAN single point (4 atoms, 1,024 k-points, spin-polarised): 17 s on 4 vCPUs (Intel Xeon).", "NumPy and SciPy, dipolar sum over the spin density: 2 s on 4 vCPUs (Intel Xeon).", "r²SCAN single point with force-theorem magnetic anisotropy, continued from the converged state (4 atoms, 1,024 k-points, 8,192-point k-mesh for the non-self-consistent bands, spin-polarised): 2.4 min on 4 vCPUs (Intel Xeon).", "Together these used 11 vCPU-minutes."]}}